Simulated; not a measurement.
{"formula": "Ba3V2O8", "space_group": "R-3m", "property": "the optical frequencies, with the atoms that move in each", "method": {"name": "lattice dynamics at Γ, starting from the crystal as relaxed in revPBE+D3", "program": "our DFT code", "run_in": "revPBE+D3", "as_run": ["Our DFT code calculated the vibrations at Γ by perturbation theory in revPBE+D3, for the relaxed crystal."], "in_general": "The harmonic frequencies at the zone centre of the primitive cell are calculated in the ground state's own method and magnetic order, for a metal or an insulator. They leave out the longitudinal shift, anharmonicity and the rest of the zone, so they can't show that a crystal is stable. Against 15 or more crystals' measurements, r²SCAN's and HSE06's highest frequency was typically 2 or 3% off, more if soft. Our DFT code gives the force constants, or VASP the forces on displaced atoms, from which our own scripts take them. The scripts impose the crystal's symmetry and the acoustic sum rule, and find the modes."}, "notes": ["Our DFT code calculated the vibrations at Γ by perturbation theory in revPBE+D3, for the relaxed crystal."], "structure": {"cell": {"a": 5.808, "c": 21.334}, "sites": [["Ba", "3a", 0, 0, 0], ["Ba", "6c", 0, 0, 0.2053], ["V", "6c", 0, 0, 0.407], ["O", "6c", 0, 0, 0.3269], ["O", "18h", 0.1616, 0.8384, 0.5657]], "relaxed_in": "revPBE+D3", "starting_structure": "a measured one from the Crystallography Open Database"}, "values": {"lowest_optical_vibration_at_Γ_in_cm⁻¹": 40, "highest_vibration_at_Γ_without_the_longitudinal_shift_in_cm⁻¹": 847}, "notes_on_the_results": {"notes": ["Optical vibrations at Γ in cm⁻¹, each with the element that has the largest share of its kinetic energy: 40 (×2, 67% Ba), 78 (100% O), 95 (×2, 51% Ba), 98 (×2, 97% Ba), 104 (93% Ba), 106 (100% O), 125 (×2, 57% O), 131 (99% Ba), 157 (37% Ba), 159 (×2, 78% O), 161 (×2, 99% O), 179 (50% V), 317 (×2, 100% O), 335 (×2, 87% O), 347 (×2, 85% O), 364 (78% O), 369 (×2, 79% O), 408 (91% O), 768 (×2, 64% O), 772 (×2, 64% O), 798 (75% O), 821 (65% O), 835 (100% O), 847 (93% O). In a polar crystal these are the transverse frequencies.", "Each element's frequency in cm⁻¹, if one of its atoms moved in every primitive cell, all in step, with the other atoms held, as a root mean square over sites and directions: Ba 96, V 503 and O 457. The root mean square of all the frequencies at Γ, with the three acoustic ones as zero, is 412 cm⁻¹."]}, "run_times": {"this_calculation": ["Our DFT code, revPBE+D3 DFPT Γ-point phonons with their ground state (13 atoms, 4×4×4 k-mesh): 8 s on 16 vCPUs (AMD EPYC)."]}}